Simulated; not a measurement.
{"formula": "Sr3Ga2", "space_group": "P4/mbm", "property": "magnetic ground state among collinear orders", "method": {"name": "r²SCAN", "program": "dft", "known_error": "On metals with no moment on V to Ni or in an f shell in our tests, it told rightly whether a magnet has a net moment or is an antiferromagnet in 4 of 7, gave moments to 7 of 18 that have no magnetic order, and made weak magnets' moments several times too large. Its competing phases and elements may have used any of our builds. Put on one zero, their energies agreed within 0.13 meV per atom in nine of ten, but about one magnetic run in fifty ended in another state."}, "notes": ["The moments are spins alone, and a site's is that within a sphere whose radius is about 0.4 of its atom's shortest bond.", "A label such as Sr1 counts that element's sites, in the structure's order.", "The polarisation is averaged over about 0.1 eV.", "This is the lowest state found from two collinear starts."], "caution": "Some of these results are doubtful; see the notes after them.", "structure": {"cell": {"a": 8.369, "c": 4.944}, "sites": [["Sr", "2a", 0, 0, 0], ["Sr", "4h", 0.171, 0.671, 0.5], ["Ga", "4g", 0.3952, 0.8952, 0]], "relaxed_in": "r²SCAN", "starting_structure": "a calculated one from the Alexandria database"}, "values": {"magnetic_order": "ferromagnetic", "kind_of_order_is_decided_in_this_method": false, "net_moment_μB_per_formula_unit": 0.4, "magnetisation_T": 0.027, "site_moments_μB": {"Sr1": 0.06}, "spin_polarisation_at_fermi_level_percent": 23}, "ground_state": {"method": "r²SCAN", "program": "dft", "energy_above_hull_meV_per_atom": 57}, "notes_on_the_results": {"notes": ["Another structure of this formula, one built by analogy with a form of Eu₃Ga₂, in space group C2/c, lies 30 meV per atom below the crystal.", "The magnetic order is undecided, since no order with opposed spins was tried. The values are for parallel spins. DFT often gives a metal weak moments that the real one lacks, so this one's may not be real."]}}